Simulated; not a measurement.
{"formula": "ZrO2", "space_group": "P4_2/nmc", "property": "point defect", "of": {"defect": "interstitial Mg"}, "method": {"name": "DD-RSH-CAM supercell at one k-point, with the atoms relaxed from where r²SCAN left them after a search in PBEsol, and corrected for its size, with r²SCAN's changes of energy in a larger supercell of 144 atoms", "program": "VASP 6.6.1, with our DFT code for the band gap and the permittivities, and pydefect 0.10.1 for the correction", "known_error": "This sort of defect wasn't checked systematically, but donors' levels deeper than 0.1 eV were 0.4 eV from measured ones on average, and anion vacancies' 0.2 eV; those tests had no larger supercell and no relaxation in the hybrid. This method failed a later check on impurities of many sorts, though it would have passed without the cases in Ge. It missed 6 of 24 measured levels, and we allowed at most a fifth. With each missed one put at a band edge, it was off by 19% of the gap on average, and a guess of mid-gap by 28%. That leaves out 82 more, which it hadn't settled or hadn't been run for. Of the 17 in hosts other than Ge it missed 3, and was off by 14%, against that guess's 25%."}, "notes": ["Charges from +2 to 0 were calculated, in a supercell of 60 atoms whose images lie 9.6 Å apart. There, at one mean-value k-point, away from Γ, VASP relaxed six defect structures with PBEsol, and then, with r²SCAN, the best at each charge that the defect held. A relaxation stops, often at its first step in the second functional, once it is predicted to gain under 4 meV more in the first or 8 meV in the second, and that gain is counted. One that runs out of steps may have up to 50 meV left. The size correction (after Kumagai and Oba) uses a static permittivity of 18 to 75 by axis.", "Only its likeliest places were calculated, so a lower one may have been missed. Only the nearest neighbours are listed, so longer bonds may be left out.", "The remaining notes are on the crystal's structure and ground state.", "The gap in r²SCAN is typically 20 to 30% too narrow, by our tests."], "caution": "Some of these results are doubtful; see the notes after them.", "values": {"host_band_gap_eV": 6.66, "stable_charges": [2, 1, 0], "further_charges_may_be_stable": true, "transition_levels": [{"charges": "+2/+1", "above_valence_band_eV": 5.79, "below_conduction_band_eV": 0.87}, {"charges": "+1/0", "above_valence_band_eV": null, "below_conduction_band_eV": null}], "capture_of_a_carrier": {"charge_before": 1, "captures": "hole", "zero_phonon_line_eV": 5.79, "relaxation_energy_eV": 1.06, "mean_phonon_energy_meV": 71, "huang_rhys_factor": 15.0, "classical_barrier_to_nonradiative_capture_eV": 5.31, "emission_peak_if_radiative_eV": 4.74, "emission_width_at_300_K_eV": 0.69}}, "structure": {"origin_choice": 2, "cell": {"a": 3.601, "c": 5.228}, "sites": [["Zr", "2a", 0.75, 0.25, 0.75], ["O", "4d", 0.25, 0.25, 0.0532]], "relaxed_in": "r²SCAN", "starting_structure": "a calculated one from the Materials Project"}, "ground_state": {"method": "r²SCAN", "program": "our DFT code", "energy_above_hull_meV_per_atom": 27, "magnetic_order": "none"}, "notes_on_the_results": {"notes": ["VASP then relaxed the perfect cell and three of the defect's structures in DD-RSH-CAM, on the same lattice. The perfect cell's atoms moved by up to 0.02 Å, which gained 0.04 eV, and the defect's structures were given the same moves beforehand. The valence-band top is the perfect cell's highest level, moved by r²SCAN's step from its k-point to the true top. The gap of 6.66 eV is DD-RSH-CAM's by our DFT code on r²SCAN's structure, plus the 0.04 eV by which relaxing widened it at the cell's k-point. DD-RSH-CAM's share of exact exchange falls from 100% at short range to 20% at long range, which is the inverse of the crystal's electronic permittivity, and is half way between at 0.3 Å. Where a band edge is made of d levels whose shell isn't full, DD-RSH-CAM's gap can be far too wide: by 1 to 3 eV in the monoxides from MnO to NiO (Liu et al., 2020, J. Phys.: Condens. Matter 32, 015502). In our tests it is 0.7 eV too wide in TiO₂, whose shell is empty, and in LiCoO₂, whose cobalt has no moment, it is 6.5 eV where HSE06 gives 4.2.", "With r²SCAN, VASP also relaxed the states that are stable or nearly so in a larger supercell, of 144 atoms whose images lie 12.7 Å apart, and corrected them likewise. That changed their energies by −0.13 eV at +2 and −0.11 eV at +1. DD-RSH-CAM wasn't run in that cell, and its energies at those charges are given the same changes.", "As the Fermi level rises through the gap, the defect's charge goes from +2 to +1, then 0. (+2/+1) lies 5.79 eV above the valence-band top and 0.87 eV below the conduction-band bottom. (+1/0) isn't settled: at a charge of 0, a further electron may well be held like the one before it, but this method can't show by how much. It isn't known whether the defect can turn negative.", "Counting from the valence-band top, the study from r²SCAN's energies, in HSE06's gap of 5.7 eV, has (+2/+1) at 5.02 eV; (+1/0) not settled. That puts (+2/+1) 0.69 eV below HSE06's conduction-band bottom. That study's energy at a charge of +1 isn't plain r²SCAN's, whose self-interaction tends to spread a carrier. The trapped electron's energy is taken from its orbital, as calculated in the same structure without that carrier.", "At a charge of +2, it has 6 O at 1.98 to 2.13 Å. At a charge of +1, with one unpaired electron and 80% of the atoms' spin on one Zr, it has 6 O at 1.97 to 2.09 Å.", "The defect's own relaxation in DD-RSH-CAM gained 0.03 eV at +2 and 0.05 eV at +1. With self-interaction taken out, the study in r²SCAN traps an electron 0.69 eV from the conduction-band bottom, at a charge of +1. Methods can differ by half an eV or more on such a carrier, even on one structure.", "At a charge of +1 the defect can capture a hole from the valence-band top, which frees 5.79 eV. The atoms then move, by 2.7 amu^½ Å in mass-weighted distance, and give 1.06 eV to phonons, so the emission peaks at 4.74 eV. Of that relaxation, 0.36 eV is the correction for the cell's size, mostly for the ions' polarisation beyond it. The motion and its forces are only those within the cell. By the forces that set off that motion, the phonons' mean energy is 71 meV, and so the Huang–Rhys factor is 15. That makes the band 0.64 eV wide at half its height in the cold, and 0.69 eV at 300 K. The two states' parabolas cross 5.3 eV up, which is the classical barrier to capture without light. Any error in DD-RSH-CAM's gap passes into these energies. Stiff modes rule the phonons' mean energy, so the Huang–Rhys factor is a lower bound. This hybrid's light wasn't checked against measurement.", "The functionals r²SCAN, HSE06 and DD-RSH-CAM agree that this defect can turn positive (a donor level), and that it is stable at a charge of +2, +1 and 0. A level counts here however deep it is, and needn't dope the crystal. Further charges may be stable in each. The one level that can be compared is (+2/+1): r²SCAN, HSE06 and DD-RSH-CAM put it 88%, 91% and 87% of the way up their gaps, and differ by 4% of the gap. Levels that aren't settled in r²SCAN, HSE06 or DD-RSH-CAM are left out of this comparison, and the functionals may differ more on those. These results aren't independent: each hybrid starts from r²SCAN's structures and spins and tries no other charge, and r²SCAN takes HSE06's band edges.", "Across a series of dopants between the atoms in this crystal, r²SCAN, HSE06 and DD-RSH-CAM mostly agree on the trend of the levels that all three give as values. Among 11 dopants, 33 pairs of those levels have the same charges and lie at least 5% of the gap apart in some functional, and all three put 28 of these pairs in the same order. That leaves out any level that one of them doesn't settle, on which they may agree less. On whether a dopant can turn positive, negative, both or neither anywhere in the gap, they agree for 10 of the 11 whose stable charges all three give.", "The remaining notes are on the crystal's structure and ground state.", "The crystal lies 27 meV per atom above another structure of this formula, a measured one (COD 2300296) in space group P2_1/c."]}, "run_times": {"this_property": ["Our DFT code, r²SCAN DFPT permittivity and Born charges with their ground state (6 atoms, 150 k-points, further k-points of its own for the field's response): 7 s on 4 vCPUs (AMD EPYC).", "Our DFT code, RPA@r²SCAN dielectric matrix at one q-point with its ground state (6 atoms, 8 k-points, 609 empty bands, 150 eV screening cutoff): 5 s on 4 vCPUs (AMD EPYC).", "Our DFT code, DD-RSH-CAM single point (6 atoms, 72 k-points): 10 s on 16 vCPUs (AMD EPYC).", "Our DFT code, DD-RSH-CAM's screened stand-in single point with band energies (6 atoms, 72 k-points, bands at 4 k-points): 15 s on 16 vCPUs (AMD EPYC).", "Our DFT code, r²SCAN single point (6 atoms, 150 k-points): 6 s on 4 vCPUs (Intel Xeon).", "Our DFT code, HSE06 single point with band energies (6 atoms, 72 k-points, bands at 4 k-points): 11 s on 16 vCPUs (AMD EPYC).", "Our DFT code, r²SCAN single point with band energies (6 atoms, 256 k-points, bands at 4 k-points): 9 s on 4 vCPUs (Intel Xeon).", "Our DFT code, r²SCAN DFPT Γ-point phonons, permittivity and Born charges with their ground state (6 atoms, 150 k-points, further k-points of its own for the field's response): 19 s on 4 vCPUs (AMD EPYC).", "pydefect, finite-size charge corrections, 21 runs: 2 to 4 s each on 4 vCPUs, summing to 54 s.", "Its runs, timed or not, include those on the perfect crystal, and the semilocal search for the defect's structures."]}}